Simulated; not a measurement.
{"formula": "SrNi2Ga2", "space_group": "P4/nmm", "property": "orbital make-up of the electronic states", "method": {"name": "r²SCAN, with Löwdin's projections of the states", "program": "our DFT code", "known_error": "In our tests on 61 crystals, our DFT code and VASP agreed within 0.05 eV on a centre and 1 point on a share nine times in ten, but another choice of orbitals often changes a share by 10 to 60% of itself, and typically moves a centre by 0.1 eV, or by 0.3 for an early metal's d and 0.7 for a metal's p."}, "notes": ["Our DFT code projects the states on free atoms' orbitals, made orthogonal by Löwdin's method, and our own script averages over energy, so counts and shares are approximate.", "A shell's centre is the mean energy of the middle 80% of its filled states, over all its element's atoms, and its marks are the means around their 10% and 90% points. Its count includes its share of the bonds, so a formally empty shell has one too.", "Energies are from the Fermi level, and states are counted down to −12 eV, or −17 for Ga 4s and Ga 4p. A shell may have gaps between its marks, so its centre is a mean and needn't be a level. Weight in a distant band can pull a mark far out, and the centre too.", "Densities of states are of both spins, and are converged to about 5%, except beside narrow peaks and in dips. Those at the Fermi level are averaged over about 0.1 eV, so beside a steep edge they take in its tail.", "The rest of the states lies in shells that aren't named, such as most elements' outer s, or in no orbital, as between the atoms. Most metals' empty p shells aren't projected on, so their neighbours' counts and shares take in part of that weight.", "The empty d shell of Sr is projected on for the shares, and not for the counts.", "The d shell of Sr is wide enough to take in part of the neighbours' states, so its weight at the Fermi level can be too high."], "caution": "The crystal's structure or ground state is in some doubt; see the notes after the results.", "values": {"filled_shells": {"Ni 3d": {"electrons_per_atom": 8.9, "centre_eV": -1.74, "lower_mark_eV": -2.7, "upper_mark_eV": -1.0}, "Ga 4s": {"electrons_per_atom": 1.4, "centre_eV": -6.46, "lower_mark_eV": -8.4, "upper_mark_eV": -2.5}, "Ga 4p": {"electrons_per_atom": 2.5, "centre_eV": -2.6, "lower_mark_eV": -5.7, "upper_mark_eV": -0.5}}, "states_at_the_fermi_level_per_eV_per_atom": 0.6, "mean_states_per_eV_per_atom_in_ranges_from_the_fermi_level": {"−1.5 to 0 eV": 1.09, "−0.3 to 0 eV": 0.69, "0 to 0.3 eV": 0.57, "0 to 1.5 eV": 0.48}, "shares_at_the_fermi_level_percent": {"Ni 3d": 43, "Ga 4p": 32, "Sr 4d": 14, "Ga 4s": 4, "the rest": 7}, "states_at_the_fermi_level_per_eV_per_atom_of_its_element": {"Sr 4d": 0.4, "Ni 3d": 0.64, "Ga 4s": 0.061, "Ga 4p": 0.48}}, "structure": {"origin_choice": 2, "cell": {"a": 4.253, "c": 9.731}, "sites": [["Sr", "2c", 0.25, 0.25, 0.2434], ["Ni", "2a", 0.75, 0.25, 0], ["Ni", "2c", 0.25, 0.25, 0.6265], ["Ga", "2b", 0.75, 0.25, 0.5], ["Ga", "2c", 0.25, 0.25, 0.8838]], "relaxed_in": "r²SCAN", "starting_structure": "a calculated one from the Open Quantum Materials Database"}, "ground_state": {"method": "r²SCAN", "program": "our DFT code", "energy_above_hull_meV_per_atom": 62, "magnetic_order": "none"}, "notes_on_the_results": {"notes": ["Within 1.5 eV of the Fermi level the density of states, per eV and atom and averaged over about 0.1 eV, is highest (5.33) at the lower end of that range. Within 1.5 eV of the Fermi level it is lowest (0.35) at the upper end of that range.", "The remaining notes are on the crystal's structure and ground state.", "Another structure of this formula, one from Alexandria in space group Fddd, lies 31 meV per atom below the crystal."]}, "run_times": {"this_property": ["Our DFT code, r²SCAN single point with density of states, 2 runs (10 atoms, 256 k-points, 1,792-point k-mesh for the density of states): 14 to 30 s each on 16 vCPUs.", "Of these, the runs added for the analysis of the shells (methods run: r²SCAN) used 8.0 vCPU-minutes.", "Of these, the runs added for the analysis of the Fermi level (methods run: r²SCAN) used 3.7 vCPU-minutes.", "A calculation may also rest on runs that weren't added for it."]}}